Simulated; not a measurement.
{"formula": "Sr2MoO5", "space_group": "P1", "property": "infrared spectrum", "method": {"name": "r²SCAN, from the harmonic vibrations at Γ and the Born charges", "program": "dft", "known_error": "In our tests of r²SCAN on 200 measured infrared and Raman lines of 41 crystals, half of the frequencies were within 1.6% and nine in ten within 7%, soft ones worst, but no intensity was compared with a measurement."}, "notes": ["By symmetry, the optical modes are 93A, seen in both Raman and infrared spectra.", "Only a few kinds of bond are examined in naming a mode's motion, so it may also stretch others.", "The lines are at their harmonic, transverse frequencies. Stability away from Γ wasn't calculated. Intensities are areas, averaged over directions and for a mole of the formula as it's written. A relative one has the largest as 100. Only the main shares of the kinetic energy are given.", "The remaining notes are on the crystal's structure and ground state.", "The gap in r²SCAN is typically 20 to 30% too narrow, by our tests."], "structure": {"cell": {"a": 4.094, "b": 11.025, "c": 11.653, "alpha": 90.01, "beta": 90.03, "gamma": 90.13}, "sites": [["Sr", "1a", 0, 0, 0], ["Sr", "1a", 0.0018, 0.4998, 0.9296], ["Sr", "1a", 0.0087, 0.0083, 0.6485], ["Sr", "1a", 0.4815, 0.2941, 0.5], ["Sr", "1a", 0.4857, 0.2852, 0.1486], ["Sr", "1a", 0.4863, 0.7937, 0.43], ["Sr", "1a", 0.4991, 0.7855, 0.7813], ["Sr", "1a", 0.9906, 0.5084, 0.2809], ["Mo", "1a", 0.4266, 0.7272, 0.0953], ["Mo", "1a", 0.5748, 0.2271, 0.8344], ["Mo", "1a", 0.9138, 0.0664, 0.3347], ["Mo", "1a", 0.9155, 0.5668, 0.5953], ["O", "1a", 0.001, 0.8996, 0.8266], ["O", "1a", 0.0043, 0.2211, 0.8363], ["O", "1a", 0.4843, 0.0722, 0.3364], ["O", "1a", 0.486, 0.5731, 0.5936], ["O", "1a", 0.4944, 0.3943, 0.3265], ["O", "1a", 0.4941, 0.1672, 0.6947], ["O", "1a", 0.4956, 0.1366, 0.9606], ["O", "1a", 0.5008, 0.8846, 0.0755], ["O", "1a", 0.5019, 0.3845, 0.8539], ["O", "1a", 0.5049, 0.6365, 0.9692], ["O", "1a", 0.5056, 0.6674, 0.235], ["O", "1a", 0.507, 0.8942, 0.6032], ["O", "1a", 0.9861, 0.4092, 0.5759], ["O", "1a", 0.9912, 0.3993, 0.1029], ["O", "1a", 0.9888, 0.9092, 0.3545], ["O", "1a", 0.9917, 0.1572, 0.4608], ["O", "1a", 0.9939, 0.6569, 0.4688], ["O", "1a", 0.9969, 0.7211, 0.0933], ["O", "1a", 0.9951, 0.1265, 0.1951], ["O", "1a", 0.9984, 0.6268, 0.7348]], "relaxed_in": "r²SCAN", "starting_structure": "a calculated one from the Alexandria database"}, "values": {"infrared_active_lines": 93, "strongest_line_cm-1": 765, "its_intensity_km_per_mol": 892, "total_intensity_km_per_mol": 5454, "highest_polar_longitudinal_frequency_cm-1": 899, "lines": [{"frequency_cm-1": 52, "symmetry": "A", "relative_intensity": 0, "raman_active": true, "kinetic_energy": "Mo 45%, Sr 33%, O 22%", "motion": "shifts MoO₄ groups"}, {"frequency_cm-1": 55, "symmetry": "A", "relative_intensity": 0, "raman_active": true, "kinetic_energy": "Sr 44%, Mo 33%, O 23%"}, {"frequency_cm-1": 57, "symmetry": "A", "relative_intensity": 0, "raman_active": true, "kinetic_energy": "Sr 55%, O 23%, Mo 22%"}, {"frequency_cm-1": 65, "symmetry": "A", "relative_intensity": 0, "raman_active": true, "kinetic_energy": "Sr 79%"}, {"frequency_cm-1": 73, "symmetry": "A", "relative_intensity": 0, "raman_active": true, "kinetic_energy": "Sr 57%, O 23%, Mo 20%"}, {"frequency_cm-1": 78, "symmetry": "A", "relative_intensity": 0, "raman_active": true, "kinetic_energy": "Sr 65%, Mo 19%, O 17%"}, {"frequency_cm-1": 79, "symmetry": "A", "relative_intensity": 0, "raman_active": true, "kinetic_energy": "Sr 73%, O 16%"}, {"frequency_cm-1": 81, "symmetry": "A", "relative_intensity": 0, "raman_active": true, "kinetic_energy": "Sr 79%"}, {"frequency_cm-1": 82, "symmetry": "A", "relative_intensity": 0, "raman_active": true, "kinetic_energy": "Sr 39%, Mo 36%, O 25%"}, {"frequency_cm-1": 86, "symmetry": "A", "relative_intensity": 0, "raman_active": true, "kinetic_energy": "Sr 57%, O 24%, Mo 18%"}, {"frequency_cm-1": 89, "symmetry": "A", "relative_intensity": 1, "raman_active": true, "kinetic_energy": "Sr 36%, O 33%, Mo 31%"}, {"frequency_cm-1": 96, "symmetry": "A", "relative_intensity": 0, "raman_active": true, "kinetic_energy": "Mo 58%, O 29%", "motion": "shifts MoO₄ groups"}, {"frequency_cm-1": 100, "symmetry": "A", "relative_intensity": 0, "raman_active": true, "kinetic_energy": "Mo 44%, O 29%, Sr 27%", "motion": "shifts MoO₄ groups"}, {"frequency_cm-1": 103, "symmetry": "A", "relative_intensity": 0, "raman_active": true, "kinetic_energy": "Mo 57%, O 30%", "motion": "shifts MoO₄ groups"}, {"frequency_cm-1": 105, "symmetry": "A", "relative_intensity": 0, "raman_active": true, "kinetic_energy": "Sr 55%, O 25%, Mo 20%"}, {"frequency_cm-1": 105, "symmetry": "A", "relative_intensity": 1, "raman_active": true, "kinetic_energy": "Sr 55%, O 24%, Mo 20%"}, {"frequency_cm-1": 107, "symmetry": "A", "relative_intensity": 1, "raman_active": true, "kinetic_energy": "Mo 39%, O 31%, Sr 29%", "motion": "shifts MoO₄ groups"}, {"frequency_cm-1": 108, "symmetry": "A", "relative_intensity": 11, "raman_active": true, "kinetic_energy": "Sr 70%, O 21%"}, {"frequency_cm-1": 112, "symmetry": "A", "relative_intensity": 0, "raman_active": true, "kinetic_energy": "Sr 87%"}, {"frequency_cm-1": 114, "symmetry": "A", "relative_intensity": 0, "raman_active": true, "kinetic_energy": "Sr 45%, Mo 30%, O 25%"}, {"frequency_cm-1": 115, "symmetry": "A", "relative_intensity": 0, "raman_active": true, "kinetic_energy": "Sr 73%"}, {"frequency_cm-1": 119, "symmetry": "A", "relative_intensity": 0, "raman_active": true, "kinetic_energy": "Sr 81%"}, {"frequency_cm-1": 121, "symmetry": "A", "relative_intensity": 0, "raman_active": true, "kinetic_energy": "Sr 54%, O 34%"}, {"frequency_cm-1": 127, "symmetry": "A", "relative_intensity": 4, "raman_active": true, "kinetic_energy": "Sr 77%"}, {"frequency_cm-1": 129, "symmetry": "A", "relative_intensity": 5, "raman_active": true, "kinetic_energy": "Sr 72%, O 15%"}, {"frequency_cm-1": 133, "symmetry": "A", "relative_intensity": 0, "raman_active": true, "kinetic_energy": "Sr 70%, O 19%"}, {"frequency_cm-1": 143, "symmetry": "A", "relative_intensity": 4, "raman_active": true, "kinetic_energy": "Sr 63%, Mo 26%"}, {"frequency_cm-1": 147, "symmetry": "A", "relative_intensity": 0, "raman_active": true, "kinetic_energy": "Sr 70%, Mo 21%"}, {"frequency_cm-1": 152, "symmetry": "A", "relative_intensity": 0, "raman_active": true, "kinetic_energy": "Sr 87%"}, {"frequency_cm-1": 159, "symmetry": "A", "relative_intensity": 0, "raman_active": true, "kinetic_energy": "O 58%, Sr 37%"}, {"frequency_cm-1": 166, "symmetry": "A", "relative_intensity": 0, "raman_active": true, "kinetic_energy": "O 64%, Sr 33%"}, {"frequency_cm-1": 172, "symmetry": "A", "relative_intensity": 0, "raman_active": true, "kinetic_energy": "O 58%, Sr 41%", "motion": "turns MoO₄ groups"}, {"frequency_cm-1": 173, "symmetry": "A", "relative_intensity": 0, "raman_active": true, "kinetic_energy": "Sr 74%, O 26%"}, {"frequency_cm-1": 187, "symmetry": "A", "relative_intensity": 0, "raman_active": true, "kinetic_energy": "O 55%, Sr 45%"}, {"frequency_cm-1": 195, "symmetry": "A", "relative_intensity": 0, "raman_active": true, "kinetic_energy": "Sr 74%, O 26%"}, {"frequency_cm-1": 200, "symmetry": "A", "relative_intensity": 0, "raman_active": true, "kinetic_energy": "Sr 82%, O 18%"}, {"frequency_cm-1": 202, "symmetry": "A", "relative_intensity": 1, "raman_active": true, "kinetic_energy": "Sr 56%, O 43%"}, {"frequency_cm-1": 243, "symmetry": "A", "relative_intensity": 0, "raman_active": true, "kinetic_energy": "O 91%"}, {"frequency_cm-1": 244, "symmetry": "A", "relative_intensity": 0, "raman_active": true, "kinetic_energy": "O 90%"}, {"frequency_cm-1": 245, "symmetry": "A", "relative_intensity": 0, "raman_active": true, "kinetic_energy": "O 89%"}, {"frequency_cm-1": 246, "symmetry": "A", "relative_intensity": 7, "raman_active": true, "kinetic_energy": "O 88%"}, {"frequency_cm-1": 257, "symmetry": "A", "relative_intensity": 0, "raman_active": true, "kinetic_energy": "O 97%"}, {"frequency_cm-1": 258, "symmetry": "A", "relative_intensity": 2, "raman_active": true, "kinetic_energy": "O 95%"}, {"frequency_cm-1": 265, "symmetry": "A", "relative_intensity": 3, "raman_active": true, "kinetic_energy": "O 93%"}, {"frequency_cm-1": 265, "symmetry": "A", "relative_intensity": 8, "raman_active": true, "kinetic_energy": "O 94%"}, {"frequency_cm-1": 270, "symmetry": "A", "relative_intensity": 41, "raman_active": true, "kinetic_energy": "O 89%"}, {"frequency_cm-1": 272, "symmetry": "A", "relative_intensity": 2, "raman_active": true, "kinetic_energy": "O 91%"}, {"frequency_cm-1": 282, "symmetry": "A", "relative_intensity": 0, "raman_active": true, "kinetic_energy": "O 95%"}, {"frequency_cm-1": 285, "symmetry": "A", "relative_intensity": 0, "raman_active": true, "kinetic_energy": "O 95%"}, {"frequency_cm-1": 287, "symmetry": "A", "relative_intensity": 1, "raman_active": true, "kinetic_energy": "O 95%"}, {"frequency_cm-1": 290, "symmetry": "A", "relative_intensity": 0, "raman_active": true, "kinetic_energy": "O 96%"}, {"frequency_cm-1": 313, "symmetry": "A", "relative_intensity": 2, "raman_active": true, "kinetic_energy": "O 95%"}, {"frequency_cm-1": 315, "symmetry": "A", "relative_intensity": 11, "raman_active": true, "kinetic_energy": "O 90%"}, {"frequency_cm-1": 320, "symmetry": "A", "relative_intensity": 13, "raman_active": true, "kinetic_energy": "O 87%"}, {"frequency_cm-1": 321, "symmetry": "A", "relative_intensity": 0, "raman_active": true, "kinetic_energy": "O 96%", "motion": "bends MoO₄ groups"}, {"frequency_cm-1": 323, "symmetry": "A", "relative_intensity": 2, "raman_active": true, "kinetic_energy": "O 94%", "motion": "bends MoO₄ groups"}, {"frequency_cm-1": 342, "symmetry": "A", "relative_intensity": 1, "raman_active": true, "kinetic_energy": "O 95%"}, {"frequency_cm-1": 343, "symmetry": "A", "relative_intensity": 0, "raman_active": true, "kinetic_energy": "O 97%"}, {"frequency_cm-1": 344, "symmetry": "A", "relative_intensity": 3, "raman_active": true, "kinetic_energy": "O 92%", "motion": "bends MoO₄ groups"}, {"frequency_cm-1": 346, "symmetry": "A", "relative_intensity": 2, "raman_active": true, "kinetic_energy": "O 96%", "motion": "bends MoO₄ groups"}, {"frequency_cm-1": 354, "symmetry": "A", "relative_intensity": 15, "raman_active": true, "kinetic_energy": "O 85%", "motion": "bends MoO₄ groups"}, {"frequency_cm-1": 362, "symmetry": "A", "relative_intensity": 29, "raman_active": true, "kinetic_energy": "O 83%, Mo 15%", "motion": "bends MoO₄ groups"}, {"frequency_cm-1": 364, "symmetry": "A", "relative_intensity": 1, "raman_active": true, "kinetic_energy": "O 83%, Mo 16%", "motion": "bends MoO₄ groups"}, {"frequency_cm-1": 365, "symmetry": "A", "relative_intensity": 0, "raman_active": true, "kinetic_energy": "O 83%, Mo 16%", "motion": "bends MoO₄ groups"}, {"frequency_cm-1": 368, "symmetry": "A", "relative_intensity": 3, "raman_active": true, "kinetic_energy": "O 82%, Mo 17%", "motion": "bends MoO₄ groups"}, {"frequency_cm-1": 372, "symmetry": "A", "relative_intensity": 6, "raman_active": true, "kinetic_energy": "O 85%", "motion": "bends MoO₄ groups"}, {"frequency_cm-1": 373, "symmetry": "A", "relative_intensity": 0, "raman_active": true, "kinetic_energy": "O 83%, Mo 16%", "motion": "bends MoO₄ groups"}, {"frequency_cm-1": 375, "symmetry": "A", "relative_intensity": 3, "raman_active": true, "kinetic_energy": "O 84%", "motion": "bends MoO₄ groups"}, {"frequency_cm-1": 381, "symmetry": "A", "relative_intensity": 0, "raman_active": true, "kinetic_energy": "O 87%", "motion": "bends MoO₄ groups"}, {"frequency_cm-1": 389, "symmetry": "A", "relative_intensity": 0, "raman_active": true, "kinetic_energy": "O 84%", "motion": "bends MoO₄ groups"}, {"frequency_cm-1": 389, "symmetry": "A", "relative_intensity": 1, "raman_active": true, "kinetic_energy": "O 83%, Mo 16%", "motion": "bends MoO₄ groups"}, {"frequency_cm-1": 391, "symmetry": "A", "relative_intensity": 2, "raman_active": true, "kinetic_energy": "O 90%", "motion": "bends MoO₄ groups"}, {"frequency_cm-1": 408, "symmetry": "A", "relative_intensity": 0, "raman_active": true, "kinetic_energy": "O 84%"}, {"frequency_cm-1": 419, "symmetry": "A", "relative_intensity": 40, "raman_active": true, "kinetic_energy": "O 94%"}, {"frequency_cm-1": 440, "symmetry": "A", "relative_intensity": 3, "raman_active": true, "kinetic_energy": "O 94%"}, {"frequency_cm-1": 463, "symmetry": "A", "relative_intensity": 0, "raman_active": true, "kinetic_energy": "O 94%"}, {"frequency_cm-1": 464, "symmetry": "A", "relative_intensity": 0, "raman_active": true, "kinetic_energy": "O 95%"}, {"frequency_cm-1": 761, "symmetry": "A", "relative_intensity": 15, "raman_active": true, "kinetic_energy": "O 78%, Mo 22%", "motion": "stretches Mo–O antisymmetrically"}, {"frequency_cm-1": 762, "symmetry": "A", "relative_intensity": 63, "raman_active": true, "kinetic_energy": "O 80%, Mo 20%", "motion": "stretches Mo–O antisymmetrically"}, {"frequency_cm-1": 765, "symmetry": "A", "relative_intensity": 100, "raman_active": true, "kinetic_energy": "O 80%, Mo 20%", "motion": "stretches Mo–O antisymmetrically"}, {"frequency_cm-1": 781, "symmetry": "A", "relative_intensity": 33, "raman_active": true, "kinetic_energy": "O 89%", "motion": "stretches Mo–O antisymmetrically"}, {"frequency_cm-1": 785, "symmetry": "A", "relative_intensity": 61, "raman_active": true, "kinetic_energy": "O 88%", "motion": "stretches Mo–O antisymmetrically"}, {"frequency_cm-1": 785, "symmetry": "A", "relative_intensity": 20, "raman_active": true, "kinetic_energy": "O 87%", "motion": "stretches Mo–O antisymmetrically"}, {"frequency_cm-1": 791, "symmetry": "A", "relative_intensity": 51, "raman_active": true, "kinetic_energy": "O 87%", "motion": "stretches Mo–O antisymmetrically"}, {"frequency_cm-1": 810, "symmetry": "A", "relative_intensity": 0, "raman_active": true, "kinetic_energy": "O 79%, Mo 21%", "motion": "stretches Mo–O antisymmetrically"}, {"frequency_cm-1": 821, "symmetry": "A", "relative_intensity": 0, "raman_active": true, "kinetic_energy": "O 78%, Mo 22%", "motion": "stretches Mo–O antisymmetrically"}, {"frequency_cm-1": 848, "symmetry": "A", "relative_intensity": 2, "raman_active": true, "kinetic_energy": "O 87%", "motion": "stretches Mo–O"}, {"frequency_cm-1": 854, "symmetry": "A", "relative_intensity": 4, "raman_active": true, "kinetic_energy": "O 90%", "motion": "stretches Mo–O"}, {"frequency_cm-1": 863, "symmetry": "A", "relative_intensity": 6, "raman_active": true, "kinetic_energy": "O 84%, Mo 15%", "motion": "stretches Mo–O"}, {"frequency_cm-1": 874, "symmetry": "A", "relative_intensity": 0, "raman_active": true, "kinetic_energy": "O 99%", "motion": "stretches Mo–O symmetrically"}, {"frequency_cm-1": 878, "symmetry": "A", "relative_intensity": 14, "raman_active": true, "kinetic_energy": "O 94%", "motion": "stretches Mo–O"}, {"frequency_cm-1": 880, "symmetry": "A", "relative_intensity": 0, "raman_active": true, "kinetic_energy": "O 93%", "motion": "stretches Mo–O"}, {"frequency_cm-1": 883, "symmetry": "A", "relative_intensity": 0, "raman_active": true, "kinetic_energy": "O 91%", "motion": "stretches Mo–O"}]}, "ground_state": {"method": "r²SCAN", "program": "dft", "energy_above_hull_meV_per_atom": 69, "magnetic_order": "none"}, "notes_on_the_results": {"notes": ["The Born charges, as means over directions and each element's atoms, are 2.49 for Sr, 4.61 for Mo and −1.92 for O. A line's dipole needn't follow from the mean Born charges, since their principal values run from 3.85 to 5.80 for Mo and from −4.13 to −0.68 for O."]}, "run_times": {"this_property": ["r²SCAN DFPT Γ-point phonons, permittivity and Born charges with their ground state (32 atoms, 32 k-points, further k-points of its own for the field's response): 9.4 min on 16 vCPUs (Intel Xeon Platinum 8488C)."]}}